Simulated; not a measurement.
{"formula": "CuAl(SO4)2", "space_group": "C2/m", "property": "band gap under pressure", "method": {"name": "r²SCAN, from cells of slightly less and more volume with the shape and atoms relaxed, at 0 K", "program": "dft", "known_error": "In our tests of r²SCAN on nine mostly stiff crystals without moments, the gap's dE/d ln V was on average 1.0 eV from the measured one and its dE/dP 7 meV per GPa, though a soft crystal's error per GPa can be many times that."}, "notes": ["The remaining notes are on the crystal's structure and ground state.", "r²SCAN binds monovalent Cu in oxides too weakly against divalent Cu and the metal, by about 0.1 eV for each Cu atom in our test against measurement. So it makes Cu₂O unstable against CuO and Cu, though the real one is stable.", "r²SCAN puts Cu's and Ag's filled d levels too high, so such a compound's gap is typically 0.8 to 1.5 eV too narrow, and can close."], "caution": "Some of these results are doubtful; see the notes after them.", "structure": {"cell": {"a": 8.053, "b": 5.039, "c": 7.517, "beta": 100.28}, "sites": [["Cu", "2a", 0, 0, 0], ["Al", "2c", 0, 0, 0.5], ["S", "4i", 0.3196, 0, 0.2966], ["O", "4i", 0.2119, 0, 0.4353], ["O", "4i", 0.2252, 0, 0.1123], ["O", "8j", 0.0706, 0.262, 0.6786]], "relaxed_in": "r²SCAN", "starting_structure": "a calculated one, made by putting other elements into a structure from the Materials Project or the Crystallography Open Database and relaxing it with the learned potential PET-OMat"}, "values": {"gap_slope_with_pressure_meV_per_GPa": -139, "gap_slope_with_log_volume_eV": 3.05, "least_direct_gap_slope_with_log_volume_eV": 2.51, "hydrostatic_bulk_modulus_GPa": 22.0}, "ground_state": {"method": "r²SCAN", "program": "dft", "energy_above_hull_meV_per_atom": 44, "band_gap_eV": 3.25, "magnetic_order": "none"}, "notes_on_the_results": {"notes": ["With 2% less and more volume (steps of 0.02 in ln V), and the shape and atoms relaxed, the pressure changes by +0.47 and −0.41 GPa, which is a bulk modulus of 22.0 GPa. Each 1% of volume changes a by 0.27%, b by 0.02% and c by 0.81%, and the angles too.", "The r²SCAN gap changes by −65 meV when squeezed and by +57 meV when stretched, so dE/d ln V is 3.05 eV and dE/dP is −138.6 meV per GPa.", "The least direct gap changes by −54 meV when squeezed and by +46 meV when stretched, so its dE/d ln V is 2.51 eV and its dE/dP is −114.2 meV per GPa.", "Its elastic constants didn't settle whether the structure is mechanically stable, and these results are for it with its symmetry kept."]}, "run_times": {"this_property": ["r²SCAN relaxation in a fixed cell, 7 runs (12 atoms, 256 k-points): from 11 s (3 steps) to 20 s (6 steps) on 16 vCPUs (AMD EPYC), summing to 1.9 min.", "r²SCAN single point with band energies, 3 runs (12 atoms, 64 k-points): from 11 s to 12 s (both of those: bands at 53 k-points) on 4 vCPUs (AMD EPYC), summing to 35 s.", "Together these used 32 vCPU-minutes."]}}